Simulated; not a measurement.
{"formula": "Sr2MnHfS5", "space_group": "Cmc2_1", "property": "band gap", "method": {"name": "HSE06, without phonons or spin–orbit coupling, but for the values that name the coupling", "program": "dft", "known_error": "In our tests on eight chalcogenides of divalent manganese, HSE06 missed the measured gap by 0.3 eV on average, and was about 1 eV too narrow in the one oxide."}, "notes": ["Whether the gap is direct is judged in the zone of the magnetic cell, which is twice as large as the crystal's primitive cell and folds its bands.", "That is with the moments along c, and is only an estimate, since a magnet's band edges may be other states in the two methods.", "The remaining notes are on the crystal's structure and ground state.", "r²SCAN can choose the wrong magnetic order, or give one to a crystal that really has none."], "structure": {"cell": {"a": 3.903, "b": 17.074, "c": 12.56}, "sites": [["Sr", "4a", 0, 0.1006, 0], ["Sr", "4a", 0, 0.1276, 0.3618], ["Mn", "4a", 0, 0.4412, 0.2281], ["Hf", "4a", 0, 0.2136, 0.6496], ["S", "4a", 0, 0.0641, 0.6208], ["S", "4a", 0, 0.2787, 0.0122], ["S", "4a", 0, 0.302, 0.286], ["S", "4a", 0, 0.3579, 0.6728], ["S", "4a", 0, 0.5009, 0.3945]], "relaxed_in": "r²SCAN", "starting_structure": "a calculated one from the Alexandria database"}, "values": {"band_gap_eV": 1.94, "gap_type": "indirect", "least_direct_gap_eV": 2.03, "band_gap_with_spin_orbit_eV": 1.94}, "ground_state": {"method": "r²SCAN", "program": "dft", "energy_above_hull_meV_per_atom": 24, "band_gap_eV": 1.24, "band_gap_with_spin_orbit_eV": 1.23, "magnetic_order": "antiferromagnetic"}, "notes_on_the_results": {"notes": ["Spin–orbit coupling doesn't change the gap in r²SCAN on this structure, and so is taken not to change HSE06's."]}, "run_times": {"this_property": ["HSE06 single point with band energies (36 atoms, 8 k-points, bands at 5 k-points, spin-polarised): 3.2 min on 32 vCPUs (AMD EPYC)."]}}